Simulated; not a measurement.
{"formula": "Hf4AlC2S", "space_group": "P-6m2", "property": "phonon-limited electrical resistivity", "method": {"name": "Harmonic phonons and their coupling to the electrons by linear response in r²SCAN, without spin–orbit coupling, and then the Boltzmann equation, whose result our own script scales to the converged plasma energy", "program": "dft", "known_error": "In our tests it gave 0.35 to 1.6 times the measured resistivities of 37 compounds, and typically 0.85 times."}, "notes": ["The mesh of phonons stands for a supercell 13 Å wide. The electrons' smearing of 0.4 eV, with which the phonons were calculated, can hide a weak charge-density wave. For the sums over the Fermi surface, the phonons and their coupling were interpolated onto a much denser mesh.", "The resistivity that is given without an axis is the inverse of the conductivity's mean over directions, the mean free path is a mean too, and the plasma energy a root mean square.", "The wire is a square one along the best of three directions at right angles, whose walls scatter every electron diffusely. Wires in other directions may differ: in our two tests on cubic metals, they gave up to 7% more in NiAl, and about twice as much in ReO₃.", "In our tests on 20 superconductors, λ in r²SCAN was typically 1.5 times the value inferred from experiment."], "caution": "Some of these results are doubtful; see the notes after them.", "values": {"resistivity_300K_microohm_cm": 20, "resistivity_by_axis_300K_microohm_cm": {"a": 16, "c": 41}, "resistivity_rise_300K_percent_per_K": 0.39, "resistivity_77K_microohm_cm": 2.6, "resistivity_of_8nm_wire_along_best_of_three_axes_300K_microohm_cm": 32, "current_weighted_mean_free_path_300K_nm": 16, "drude_lifetime_300K_fs": 25, "electronic_thermal_conductivity_by_wiedemann_franz_300K_W_per_m_K": 37, "plasma_energy_eV": 3.2, "plasma_energy_by_axis_eV": {"a": 3.6, "c": 1.9}, "root_mean_square_fermi_speed_1e6_m_per_s": 0.57, "states_of_both_spins_at_fermi_level_per_eV_per_atom": 0.18, "electron_phonon_coupling_lambda": 0.17, "transport_electron_phonon_coupling": 0.19, "phonon_energy_below_which_half_of_the_transport_coupling_lies_meV": 20, "phonon_energy_below_which_half_of_the_resistivity_at_77K_lies_meV": 17}, "structure": {"cell": {"a": 3.323, "c": 13.15}, "sites": [["Hf", "2g", 0, 0, 0.3616], ["Hf", "2h", "1/3", "2/3", 0.1753], ["Al", "1a", 0, 0, 0], ["C", "2i", "2/3", "1/3", 0.2697], ["S", "1d", "1/3", "2/3", 0.5]], "relaxed_in": "r²SCAN", "starting_structure": "a calculated one from the Open Quantum Materials Database"}, "ground_state": {"method": "r²SCAN", "program": "dft", "energy_above_hull_meV_per_atom": 11, "magnetic_order": "none"}, "notes_on_the_results": {"notes": ["The density of states is averaged over much less than 0.1 eV, and a mean over that range differs from it.", "In μΩ cm, the resistivity is 1207 times the transport coupling, λ_tr, over the square of the plasma energy in eV, times 0.90 for how fully 300 K excites the phonons, and times 0.97 for the rest: the current favours the states that scatter least, and the bands change within kT of the Fermi level. The rise with temperature and the value at 77 K are by Ziman's formula, which at 77 K lay 10 to 80% above the full Boltzmann equation in our tests.", "The mean free path isn't scaled to the converged plasma energy, and its convergence with the mesh for the Fermi surface wasn't checked. With an eighth of the points on the mesh for the Fermi surface, the resistivity comes out within 1%, and changes by up to 2% along single directions, and the wire's differs by under 1%. The full mesh's density of states is within 3% of the converged one. The phonons' own mesh wasn't refined. At q = (0, 0, 0.5) and q = (0.5, 0, 0.5) in the reciprocal axes of the cell that is given, where a distortion would double the primitive cell, the phonons are merely interpolated, so an instability there could be missed."]}, "run_times": {"this_property": ["r²SCAN single point, 2 runs (8 atoms): 12 s (98 k-points) and 28 s (900 k-points) on 4 vCPUs (Intel Xeon).", "r²SCAN relaxation (8 atoms, 363 k-points, 4 steps): 25 s on 4 vCPUs (Intel Xeon).", "r²SCAN DFPT electron–phonon coupling with its ground state, Boltzmann resistivity and Eliashberg equations (8 atoms, 432 k-points, 16-point q-mesh, 8,192-point fine k- and q-mesh): 17 min on 60 vCPUs (Intel Xeon).", "Together these used 17 vCPU-hours."]}}